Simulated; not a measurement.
{"pair": "Lu–Ta", "atomic_numbers": [71, 73], "series": ["Short-range repulsion between Lu and another atom", "Short-range repulsion between Ta and another atom"], "about": "The energy of two neutral atoms as they're pushed together, over that of the separate atoms in the same method. It sets how an ion scatters and slows in plasma etching, sputtering and implantation. Each value is that of the lowest electronic state found with the nuclei at rest. A real collision can be too fast to stay in that state, and can eject electrons, and in a solid the neighbours change the last few eV.", "method": "All-electron calculations in PySCF, spin-unrestricted, with scalar relativity (spin-free X2C), Gaussian nuclei, density fitting and no spin–orbit coupling. The basis is Dyall's uncontracted all-electron triple-zeta one, to which we added even-tempered diffuse functions, and d and f functions in its gaps. It has no counterpoise correction. Of the functionals, r²SCAN is the main one, and only ωB97M-V has a term for dispersion.", "search": "At each distance r²SCAN searched the spins and the numbers of filled σ, π, δ and φ orbitals, in the like double-zeta basis, with real orbitals and the symmetry C2v. It moved one electron at a time, tried the neighbouring distances' configurations and orbitals, and tried opposite spins on the two atoms. The other methods ranked up to twelve of its configurations within 2 eV of its lowest, in that basis. Its own lowest few and each of theirs were then run in the triple-zeta basis, where each method gives its lowest. They all start from r²SCAN's orbitals, so they can miss a state that it puts higher or lacks, as where Hartree–Fock would part the two spins further, or slide into another of the same symmetry. No solution's stability was tested, so one may be a saddle point, and too high. For each free atom, up to eight within 2 eV were run in every method. A d-block atom was also run from every high-spin filling of its s and d orbitals, and of their hybrids. Under about 100 eV, Hartree–Fock then made a like search of its own for the pair, and gives the lower of its two results. MP2 and CCSD(T) weren't run on that search's states.", "formulas": "ZBL, Kr–C and Molière aren't calculations of this pair. They're the general screened Coulomb formulas that simulators of sputtering and implantation use, with the last two on Firsov's screening length, as in SDTrimSP's manual (Mutzke et al., report IPP 2019-02).", "numerical_checks": "A sample of 89 pairs was searched again, about twice as widely. Atoms with open d shells are the hardest to search, and there is one such atom in 39 of those pairs, and two in 14. Of the sample's 1845 distances, the second search was over 0.05 eV lower at 5 (at worst by 0.08 eV, for Mg–La at 2.2 Å, or 4% of its energy of 2.11 eV), and the first at 4 (at worst by 0.12 eV, for Br–Zr at 2 Å, or 7.1% of its energy of -1.67 eV). At 24 test geometries of 12 pairs, a much finer grid, exact integrals on the same density, and dropping fewer nearly dependent functions each moved r²SCAN's repulsion by at most 0.004 eV, and at most 0.7%.", "lab_check": "This sort of pair hasn't been checked against measurements, which we have only for pairs of noble gases. Pairs of noble gases missed our check against 26 curves of 14 pairs, which were fitted to the scattering of fast beams between 1954 and 1974, and mostly come from one review (Leonas, Sov. Phys. Usp. 15, 266 (1973)). At the middles of those curves, from 0.4 to 78 eV, r²SCAN's closest approach is off by a mean 5.4% (the mark was 5%, the signed mean is +3.7% and the worst 13%), CCSD(T)'s by 5.4% and the ZBL formula's by 9.7%. In its changes between pairs, of a mean 0.61 Å, r²SCAN is off by 21% (the mark was a third), with the right sign in 219 of the 222 over 0.1 Å.", "doubts": ["All the methods lack spin–orbit coupling, which is strong in Ta. In rough tests of six pairs with W, Pt, Pb or Bi (smeared r²SCAN without spin, in the double-zeta basis), it raised the repulsion by 8 to 48% at 2 to 5 eV, and moved it by up to 5% near 35 eV, and by at most 0.6% over 200 eV. So the last few eV are probably too low, and the free atom's spin needn't be the real one's."], "free_atoms_in_r²SCAN": {"Lu": {"spin": 1, "highest_filled_level_eV": -2.62}, "Ta": {"spin": 3, "highest_filled_level_eV": -4.72}}, "energies_eV": [{"distance_Å": 0.4, "r²SCAN": 9855.8, "LDA": 9839.9, "PBE0": 9849.9, "ωB97M-V": 9855.0, "Hartree–Fock": 9846.0, "ZBL": 11686.5, "Kr–C": 9871.8, "Molière": 12150.7}, {"distance_Å": 0.45, "r²SCAN": 6843.2, "LDA": 6831.4, "PBE0": 6839.3, "ωB97M-V": 6843.6, "Hartree–Fock": 6835.4, "ZBL": 8193.0, "Kr–C": 6814.9, "Molière": 8702.3}, {"distance_Å": 0.5, "r²SCAN": 4835.1, "LDA": 4824.2, "PBE0": 4833.1, "ωB97M-V": 4836.5, "Hartree–Fock": 4835.0, "ZBL": 5876.6, "Kr–C": 4813.2, "Molière": 6324.0}, {"distance_Å": 0.6, "r²SCAN": 2474.5, "LDA": 2467.3, "PBE0": 2473.4, "ωB97M-V": 2475.7, "Hartree–Fock": 2472.4, "ZBL": 3187.5, "Kr–C": 2533.0, "Molière": 3445.9}, {"distance_Å": 0.7, "r²SCAN": 1319.7, "LDA": 1314.1, "PBE0": 1318.9, "ωB97M-V": 1320.5, "Hartree–Fock": 1318.3, "ZBL": 1823.2, "Kr–C": 1405.2, "Molière": 1934.1}, {"distance_Å": 0.8, "r²SCAN": 742.7, "LDA": 738.1, "PBE0": 742.7, "ωB97M-V": 744.5, "Hartree–Fock": 744.4, "ZBL": 1085.3, "Kr–C": 808.8, "Molière": 1108.6}, {"distance_Å": 0.9, "r²SCAN": 429.0, "LDA": 425.1, "PBE0": 429.7, "ωB97M-V": 431.4, "Hartree–Fock": 434.2, "ZBL": 667.2, "Kr–C": 477.9, "Molière": 645.6}, {"distance_Å": 1.0, "r²SCAN": 253.1, "LDA": 249.9, "PBE0": 254.1, "ωB97M-V": 255.6, "Hartree–Fock": 259.6, "ZBL": 421.6, "Kr–C": 287.7, "Molière": 380.7}, {"distance_Å": 1.1, "r²SCAN": 152.6, "LDA": 149.9, "PBE0": 153.8, "ωB97M-V": 155.1, "Hartree–Fock": 159.8, "ZBL": 273.0, "Kr–C": 175.7, "Molière": 226.7}, {"distance_Å": 1.2, "r²SCAN": 93.77, "LDA": 91.28, "PBE0": 94.98, "ωB97M-V": 96.14, "Hartree–Fock": 101.2, "ZBL": 180.6, "Kr–C": 108.4, "Molière": 136.2}, {"distance_Å": 1.3, "r²SCAN": 58.31, "LDA": 56.0, "PBE0": 59.47, "ωB97M-V": 60.52, "Hartree–Fock": 65.69, "ZBL": 121.9, "Kr–C": 67.48, "Molière": 82.35}, {"distance_Å": 1.4, "r²SCAN": 35.92, "LDA": 33.69, "PBE0": 36.92, "ωB97M-V": 37.8, "Hartree–Fock": 42.84, "ZBL": 83.75, "Kr–C": 42.29, "Molière": 50.1}, {"distance_Å": 1.5, "r²SCAN": 21.48, "LDA": 19.42, "PBE0": 22.37, "ωB97M-V": 23.24, "Hartree–Fock": 27.89, "ZBL": 58.46, "Kr–C": 26.65, "Molière": 30.63}, {"distance_Å": 1.6, "r²SCAN": 12.44, "LDA": 10.54, "PBE0": 13.23, "ωB97M-V": 14.08, "Hartree–Fock": 18.31, "ZBL": 41.38, "Kr–C": 16.88, "Molière": 18.82}, {"distance_Å": 1.8, "r²SCAN": 3.56, "LDA": 1.923, "PBE0": 4.167, "ωB97M-V": 5.004, "Hartree–Fock": 8.082, "ZBL": 21.49, "Kr–C": 6.848, "Molière": 7.179}, {"distance_Å": 2.0, "r²SCAN": -0.052, "LDA": -1.385, "PBE0": 0.465, "ωB97M-V": 1.383, "Hartree–Fock": 3.361, "ZBL": 11.59, "Kr–C": 2.814, "Molière": 2.773}, {"distance_Å": 2.2, "r²SCAN": -1.326, "LDA": -2.452, "PBE0": -0.851, "ωB97M-V": -0.14, "Hartree–Fock": 0.945, "ZBL": 6.426, "Kr–C": 1.168, "Molière": 1.082}], "closest_approach": {"about": "The turning point of a head-on collision with that energy in the centre-of-mass frame, by interpolating each method's energies.", "values": [{"energy_eV": 1, "distance_Å": {"r²SCAN": 1.918, "LDA": 1.839, "PBE0": 1.955, "ωB97M-V": 2.031, "Hartree–Fock": 2.192, "ZBL": 2.872, "Kr–C": 2.236, "Molière": 2.217}, "formulas'_errors_in_%_of_r²SCAN's_distance": {"ZBL": 49.7, "Kr–C": 16.6, "Molière": 15.6}, "of_the_methods_but_Hartree–Fock": {"spread_in_%_of_r²SCAN's_distance": 10.0, "against_ZBL": "all stop the atoms closer together"}}, {"energy_eV": 3, "distance_Å": {"r²SCAN": 1.821, "LDA": 1.761, "PBE0": 1.845, "ωB97M-V": 1.892, "Hartree–Fock": 2.021, "ZBL": 2.469, "Kr–C": 1.986, "Molière": 1.983}, "formulas'_errors_in_%_of_r²SCAN's_distance": {"ZBL": 35.6, "Kr–C": 9.0, "Molière": 8.9}, "of_the_methods_but_Hartree–Fock": {"spread_in_%_of_r²SCAN's_distance": 7.2, "against_ZBL": "all stop the atoms closer together"}}, {"energy_eV": 10, "distance_Å": {"r²SCAN": 1.639, "LDA": 1.608, "PBE0": 1.652, "ωB97M-V": 1.668, "Hartree–Fock": 1.749, "ZBL": 2.049, "Kr–C": 1.716, "Molière": 1.731}, "formulas'_errors_in_%_of_r²SCAN's_distance": {"ZBL": 25.1, "Kr–C": 4.7, "Molière": 5.6}, "of_the_methods_but_Hartree–Fock": {"spread_in_%_of_r²SCAN's_distance": 3.6, "against_ZBL": "all stop the atoms closer together"}}, {"energy_eV": 30, "distance_Å": {"r²SCAN": 1.436, "LDA": 1.422, "PBE0": 1.442, "ωB97M-V": 1.448, "Hartree–Fock": 1.483, "ZBL": 1.697, "Kr–C": 1.474, "Molière": 1.504}, "formulas'_errors_in_%_of_r²SCAN's_distance": {"ZBL": 18.2, "Kr–C": 2.7, "Molière": 4.8}, "of_the_methods_but_Hartree–Fock": {"spread_in_%_of_r²SCAN's_distance": 1.8, "against_ZBL": "all stop the atoms closer together"}}, {"energy_eV": 100, "distance_Å": {"r²SCAN": 1.187, "LDA": 1.181, "PBE0": 1.189, "ωB97M-V": 1.192, "Hartree–Fock": 1.203, "ZBL": 1.352, "Kr–C": 1.217, "Molière": 1.261}, "formulas'_errors_in_%_of_r²SCAN's_distance": {"ZBL": 14.0, "Kr–C": 2.6, "Molière": 6.3}, "of_the_methods_but_Hartree–Fock": {"spread_in_%_of_r²SCAN's_distance": 0.9, "against_ZBL": "all stop the atoms closer together"}}, {"energy_eV": 300, "distance_Å": {"r²SCAN": 0.967, "LDA": 0.965, "PBE0": 0.968, "ωB97M-V": 0.969, "Hartree–Fock": 0.971, "ZBL": 1.078, "Kr–C": 0.992, "Molière": 1.046}, "formulas'_errors_in_%_of_r²SCAN's_distance": {"ZBL": 11.4, "Kr–C": 2.5, "Molière": 8.1}, "of_the_methods_but_Hartree–Fock": {"spread_in_%_of_r²SCAN's_distance": 0.4, "against_ZBL": "all stop the atoms closer together"}}, {"energy_eV": 1000, "distance_Å": {"r²SCAN": 0.747, "LDA": 0.747, "PBE0": 0.747, "ωB97M-V": 0.748, "Hartree–Fock": 0.747, "ZBL": 0.816, "Kr–C": 0.761, "Molière": 0.819}, "formulas'_errors_in_%_of_r²SCAN's_distance": {"ZBL": 9.2, "Kr–C": 1.8, "Molière": 9.6}, "of_the_methods_but_Hartree–Fock": {"spread_in_%_of_r²SCAN's_distance": 0.1, "against_ZBL": "all stop the atoms closer together"}}, {"energy_eV": 3000, "distance_Å": {"r²SCAN": 0.571, "LDA": 0.57, "PBE0": 0.57, "ωB97M-V": 0.571, "Hartree–Fock": 0.57, "ZBL": 0.61, "Kr–C": 0.573, "Molière": 0.624}, "formulas'_errors_in_%_of_r²SCAN's_distance": {"ZBL": 7.0, "Kr–C": 0.4, "Molière": 9.3}, "of_the_methods_but_Hartree–Fock": {"spread_in_%_of_r²SCAN's_distance": 0.1, "against_ZBL": "all stop the atoms closer together"}}]}, "momentum_transfer_cross_section": {"about": "The classical scattering integral of 1 − cos θ over the impact area, at that energy in the centre-of-mass frame, by our own quadrature. A calculated curve counts only where it's positive, so the pair's attraction is left out. The nuclear stopping is the energy that the moving atom loses to one at rest, integrated over the impact area, and so is that area times half its loss in a head-on collision. It's for the elements' mean masses, and leaves out electronic stopping.", "values": [{"energy_eV": 100, "area_Å²": {"r²SCAN": 5.0, "LDA": 4.96, "PBE0": 5.03, "ωB97M-V": 5.05, "ZBL": 6.56, "Kr–C": 5.21, "Molière": 5.53}, "formulas'_errors_in_%_of_r²SCAN's_area": {"ZBL": 31.1, "Kr–C": 4.1, "Molière": 10.5}, "nuclear_stopping": {"Lu on Ta": {"energy_in_the_laboratory_eV": 197, "eV_Å²": {"r²SCAN": 492.0, "ZBL": 645.0}}, "Ta on Lu": {"energy_in_the_laboratory_eV": 203, "eV_Å²": {"r²SCAN": 509.0, "ZBL": 667.0}}}}, {"energy_eV": 300, "area_Å²": {"r²SCAN": 3.37, "LDA": 3.36, "PBE0": 3.38, "ωB97M-V": 3.39, "ZBL": 4.23, "Kr–C": 3.54, "Molière": 3.88}, "formulas'_errors_in_%_of_r²SCAN's_area": {"ZBL": 25.4, "Kr–C": 4.9, "Molière": 15.0}, "nuclear_stopping": {"Lu on Ta": {"energy_in_the_laboratory_eV": 590, "eV_Å²": {"r²SCAN": 995.0, "ZBL": 1250.0}}, "Ta on Lu": {"energy_in_the_laboratory_eV": 610, "eV_Å²": {"r²SCAN": 1030.0, "ZBL": 1290.0}}}}, {"energy_eV": 1000, "area_Å²": {"r²SCAN": 2.06, "LDA": 2.06, "PBE0": 2.06, "ωB97M-V": 2.06, "ZBL": 2.49, "Kr–C": 2.15, "Molière": 2.46}, "formulas'_errors_in_%_of_r²SCAN's_area": {"ZBL": 20.5, "Kr–C": 4.2, "Molière": 19.0}, "nuclear_stopping": {"Lu on Ta": {"energy_in_the_laboratory_eV": 1967, "eV_Å²": {"r²SCAN": 2030.0, "ZBL": 2440.0}}, "Ta on Lu": {"energy_in_the_laboratory_eV": 2034, "eV_Å²": {"r²SCAN": 2100.0, "ZBL": 2530.0}}}}, {"energy_eV": 3000, "area_Å²": {"r²SCAN": 1.23, "LDA": 1.23, "PBE0": 1.23, "ωB97M-V": 1.23, "ZBL": 1.44, "Kr–C": 1.26, "Molière": 1.48}, "formulas'_errors_in_%_of_r²SCAN's_area": {"ZBL": 16.4, "Kr–C": 2.1, "Molière": 20.4}, "nuclear_stopping": {"Lu on Ta": {"energy_in_the_laboratory_eV": 5901, "eV_Å²": {"r²SCAN": 3640.0, "ZBL": 4230.0}}, "Ta on Lu": {"energy_in_the_laboratory_eV": 6103, "eV_Å²": {"r²SCAN": 3760.0, "ZBL": 4380.0}}}}]}, "electronic_states": {"about": "In r²SCAN. The screening is the energy as a share of the bare nuclei's repulsion. The spin is the excess of electrons with one spin over those with the other, or 2S. Where S² is well over S(S + 1), the determinant mixes several spin states, and its spin needn't be the true ground state's. Other methods' spins are given where their lowest configuration's differs. A dipole is positive if the second atom's end is. The next configuration's energy is over the lowest's, and is given only where one that was run lies within 1 eV. It has to differ in its numbers of σ, π, δ or φ electrons, or of doubly filled orbitals.", "values": [{"distance_Å": 0.4, "screening": 0.0528, "electrons": "48 σ, 60 π, 28 δ, 8 φ", "spin": 0, "S²": 0.25, "highest_filled_level_eV": -3.31, "dipole_D": -0.5, "next_configuration_eV": 0.69, "starts_tried": 16}, {"distance_Å": 0.45, "screening": 0.0413, "electrons": "49 σ, 59 π, 28 δ, 8 φ", "spin": 0, "S²": 1.03, "highest_filled_level_eV": -2.76, "dipole_D": -1.04, "spin_in_other_methods": {"LDA": 2, "PBE0": 2, "ωB97M-V": 2, "Hartree–Fock": 2}, "next_configuration_eV": 0.13, "starts_tried": 23}, {"distance_Å": 0.5, "screening": 0.0324, "electrons": "48 σ, 60 π, 28 δ, 8 φ", "spin": 0, "S²": 0.0, "highest_filled_level_eV": -5.01, "dipole_D": 0.52, "starts_tried": 7}, {"distance_Å": 0.6, "screening": 0.0199, "electrons": "48 σ, 60 π, 28 δ, 8 φ", "spin": 0, "S²": 0.97, "highest_filled_level_eV": -5.2, "dipole_D": 0.19, "starts_tried": 10}, {"distance_Å": 0.7, "screening": 0.0124, "electrons": "48 σ, 60 π, 28 δ, 8 φ", "spin": 0, "S²": 0.0, "highest_filled_level_eV": -5.92, "dipole_D": -0.31, "starts_tried": 10}, {"distance_Å": 0.8, "screening": 0.00796, "electrons": "49 σ, 59 π, 28 δ, 8 φ", "spin": 2, "S²": 2.01, "highest_filled_level_eV": -4.89, "dipole_D": 0.11, "spin_in_other_methods": {"ωB97M-V": 0, "Hartree–Fock": 0}, "next_configuration_eV": 0.52, "starts_tried": 12}, {"distance_Å": 0.9, "screening": 0.00517, "electrons": "50 σ, 58 π, 28 δ, 8 φ", "spin": 2, "S²": 2.01, "highest_filled_level_eV": -4.91, "dipole_D": -0.01, "next_configuration_eV": 0.9, "starts_tried": 11}, {"distance_Å": 1.0, "screening": 0.00339, "electrons": "50 σ, 58 π, 28 δ, 8 φ", "spin": 2, "S²": 2.01, "highest_filled_level_eV": -4.43, "dipole_D": 0.05, "next_configuration_eV": 0.9, "starts_tried": 17}, {"distance_Å": 1.1, "screening": 0.00225, "electrons": "50 σ, 58 π, 28 δ, 8 φ", "spin": 2, "S²": 2.01, "highest_filled_level_eV": -4.27, "dipole_D": 0.06, "next_configuration_eV": 0.93, "starts_tried": 17}, {"distance_Å": 1.2, "screening": 0.00151, "electrons": "50 σ, 58 π, 28 δ, 8 φ", "spin": 2, "S²": 2.01, "highest_filled_level_eV": -3.85, "dipole_D": -0.02, "next_configuration_eV": 0.81, "starts_tried": 21}, {"distance_Å": 1.3, "screening": 0.00102, "electrons": "50 σ, 58 π, 28 δ, 8 φ", "spin": 2, "S²": 2.01, "highest_filled_level_eV": -3.22, "dipole_D": -0.17, "next_configuration_eV": 0.06, "starts_tried": 19}, {"distance_Å": 1.4, "screening": 0.000674, "electrons": "50 σ, 60 π, 26 δ, 8 φ", "spin": 0, "S²": 1.01, "highest_filled_level_eV": -3.35, "dipole_D": -0.32, "spin_in_other_methods": {"LDA": 2, "PBE0": 2, "ωB97M-V": 2, "Hartree–Fock": 2}, "next_configuration_eV": 0.04, "starts_tried": 20}, {"distance_Å": 1.5, "screening": 0.000432, "electrons": "50 σ, 60 π, 26 δ, 8 φ", "spin": 0, "S²": 1.01, "highest_filled_level_eV": -3.33, "dipole_D": -0.67, "spin_in_other_methods": {"LDA": 2, "PBE0": 2, "ωB97M-V": 2, "Hartree–Fock": 2}, "next_configuration_eV": 0.47, "starts_tried": 20}, {"distance_Å": 1.6, "screening": 0.000267, "electrons": "50 σ, 60 π, 26 δ, 8 φ", "spin": 0, "S²": 1.01, "highest_filled_level_eV": -3.22, "dipole_D": -1.05, "spin_in_other_methods": {"LDA": 2, "PBE0": 2, "ωB97M-V": 2, "Hartree–Fock": 2}, "next_configuration_eV": 0.47, "starts_tried": 18}, {"distance_Å": 1.8, "screening": 8.59e-05, "electrons": "50 σ, 60 π, 26 δ, 8 φ", "spin": 0, "S²": 1.01, "highest_filled_level_eV": -2.93, "dipole_D": -1.84, "spin_in_other_methods": {"LDA": 2, "PBE0": 2, "ωB97M-V": 2, "Hartree–Fock": 6}, "next_configuration_eV": 0.08, "starts_tried": 23}, {"distance_Å": 2.0, "screening": -1.39e-06, "electrons": "51 σ, 60 π, 25 δ, 8 φ", "spin": 2, "S²": 2.04, "highest_filled_level_eV": -3.41, "dipole_D": -1.47, "spin_in_other_methods": {"Hartree–Fock": 6}, "next_configuration_eV": 0.42, "starts_tried": 25}, {"distance_Å": 2.2, "screening": -3.91e-05, "electrons": "51 σ, 60 π, 25 δ, 8 φ", "spin": 2, "S²": 2.03, "highest_filled_level_eV": -3.37, "dipole_D": -0.58, "spin_in_other_methods": {"PBE0": 6, "Hartree–Fock": 6}, "next_configuration_eV": 0.11, "starts_tried": 32}]}, "convergence_with_the_basis": [{"distance_Å": 0.6, "r²SCAN_eV": {"double_zeta": 2493.8, "triple_zeta": 2474.5, "quadruple_zeta": 2469.4}, "triple_over_quadruple_in_%": 0.2}, {"distance_Å": 1.0, "r²SCAN_eV": {"double_zeta": 258.2, "triple_zeta": 253.1, "quadruple_zeta": 250.7}, "triple_over_quadruple_in_%": 0.9}, {"distance_Å": 1.4, "r²SCAN_eV": {"double_zeta": 36.01, "triple_zeta": 35.92, "quadruple_zeta": 35.37}, "triple_over_quadruple_in_%": 1.6}, {"distance_Å": 1.8, "r²SCAN_eV": {"double_zeta": 3.642, "triple_zeta": 3.56, "quadruple_zeta": 3.497}, "triple_over_quadruple_in_%": 1.8}], "against_VASP": {"about": "How close VASP's PAW files can come. These are other runs than those above: r²SCAN without spin and with Fermi smearing of 0.3 eV, for the pair and its atoms, so that both codes treat spin and occupations alike. The values are free energies. VASP had its PBE-made files, a cubic box of 11 Å and the stated cutoff. Its error is against PySCF with all electrons, and includes those of its frozen cores, its overlapping spheres, its cutoff and its box, and that of PySCF's basis. The box's reached 3.5% in tests with Cs, at 3 eV. VASP's error is given as a percentage only where the all-electron repulsion is over 3 eV. A null is a run that didn't converge or finish, as VASP's may not where its spheres overlap far.", "values": [{"distance_Å": 1.2, "all_electrons_eV": 93.1, "VASP_eV": {"Lu_3 and Ta at 400 eV": 36.17, "Lu and Ta_pv at 400 eV": 149.2, "Lu and Ta_sv_GW at 900 eV": 114.6}, "error_in_%": {"Lu_3 and Ta at 400 eV": -61.1, "Lu and Ta_pv at 400 eV": 60.3, "Lu and Ta_sv_GW at 900 eV": 23.1}}, {"distance_Å": 1.3, "all_electrons_eV": 57.27, "VASP_eV": {"Lu_3 and Ta at 400 eV": 23.53, "Lu and Ta_pv at 400 eV": 94.12, "Lu and Ta_sv_GW at 900 eV": 70.71}, "error_in_%": {"Lu_3 and Ta at 400 eV": -58.9, "Lu and Ta_pv at 400 eV": 64.3, "Lu and Ta_sv_GW at 900 eV": 23.5}}, {"distance_Å": 1.4, "all_electrons_eV": 34.85, "VASP_eV": {"Lu_3 and Ta at 400 eV": 14.8, "Lu and Ta_pv at 400 eV": 56.45, "Lu and Ta_sv_GW at 900 eV": 42.57}, "error_in_%": {"Lu_3 and Ta at 400 eV": -57.5, "Lu and Ta_pv at 400 eV": 62.0, "Lu and Ta_sv_GW at 900 eV": 22.1}}, {"distance_Å": 1.5, "all_electrons_eV": 20.65, "VASP_eV": {"Lu_3 and Ta at 400 eV": 8.813, "Lu and Ta_pv at 400 eV": 32.03, "Lu and Ta_sv_GW at 900 eV": 24.83}, "error_in_%": {"Lu_3 and Ta at 400 eV": -57.3, "Lu and Ta_pv at 400 eV": 55.1, "Lu and Ta_sv_GW at 900 eV": 20.3}}, {"distance_Å": 1.6, "all_electrons_eV": 11.66, "VASP_eV": {"Lu_3 and Ta at 400 eV": 4.777, "Lu and Ta_pv at 400 eV": 17.13, "Lu and Ta_sv_GW at 900 eV": 13.93}, "error_in_%": {"Lu_3 and Ta at 400 eV": -59.0, "Lu and Ta_pv at 400 eV": 46.9, "Lu and Ta_sv_GW at 900 eV": 19.4}}, {"distance_Å": 1.8, "all_electrons_eV": 2.574, "VASP_eV": {"Lu_3 and Ta at 400 eV": 0.375, "Lu and Ta_pv at 400 eV": 3.662, "Lu and Ta_sv_GW at 900 eV": 3.303}}, {"distance_Å": 2.0, "all_electrons_eV": -0.891, "VASP_eV": {"Lu_3 and Ta at 400 eV": -1.539, "Lu and Ta_pv at 400 eV": -0.614, "Lu and Ta_sv_GW at 900 eV": -0.65}}, {"distance_Å": 2.2, "all_electrons_eV": -2.195, "VASP_eV": {"Lu_3 and Ta at 400 eV": -2.386, "Lu and Ta_pv at 400 eV": -2.076, "Lu and Ta_sv_GW at 900 eV": -2.102}}, {"distance_Å": 2.4, "all_electrons_eV": -2.604, "VASP_eV": {"Lu_3 and Ta at 400 eV": -2.661, "Lu and Ta_pv at 400 eV": -2.525, "Lu and Ta_sv_GW at 900 eV": -2.544}}]}, "notes_on_the_results": {"doubts": ["It has no MP2 or CCSD(T), since these atoms' levels have no common gap under which to freeze their cores and leave few enough electrons."]}, "run_times": ["a free atom's levels in PySCF, in r²SCAN and then Hartree–Fock, to choose its frozen core, 2 runs (1 atoms): 18 to 37 s each on 16 vCPUs (AMD EPYC).", "all-electron runs of a free atom in PySCF: a search of its configurations in r²SCAN, and then LDA, PBE0, ωB97M-V, Hartree–Fock, 2 runs (1 atoms): 146 to 311 s each on 16 vCPUs (AMD EPYC).", "all-electron runs of the pair at each distance in PySCF: a search of its configurations in r²SCAN, and then LDA, PBE0, ωB97M-V, Hartree–Fock (2 atoms): 22,416 s on 32 vCPUs (AMD EPYC).", "a search of the pair's configurations, in all-electron Hartree–Fock in PySCF (2 atoms): 18,132 s on 32 vCPUs (AMD EPYC).", "all-electron runs of a free atom in PySCF, from each high-spin filling of its s and d orbitals: r²SCAN, LDA, PBE0, ωB97M-V, Hartree–Fock, 2 runs (1 atoms): 175 to 191 s each on 16 vCPUs (AMD EPYC).", "all-electron r²SCAN single points without spin in PySCF, of the pair and its atoms (2 atoms): 1,471 s on 16 vCPUs (AMD EPYC)."]}